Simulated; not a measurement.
{"formula": "Ba2Au6SnSi", "space_group": "R-3m", "property": "Bader charges", "method": {"name": "r²SCAN, with Bader's analysis of the density", "program": "our DFT code", "known_error": "In our tests on over 100 crystals, our DFT code's and VASP's mean charges of an element differed by 0.01 e in the median, and by about 0.3 e at most, in perchlorates, where our DFT code's match a calculation with all the electrons."}, "notes": ["A Bader charge is not an oxidation state: in a salt it's usually smaller, and in an alloy it also counts how the atoms share the space.", "Our own script averages the atoms' charges, and gives any maximum of the density on a bond between two like atoms of a non-metal or metalloid to those atoms.", "Electrons between the atoms, as in an electride, count as an atom's unless the density has a maximum there.", "The values leave out spin–orbit coupling."], "values": {"mean_charges_e": {"Ba": 1.4, "Au": -0.74, "Sn": 0.41, "Si": 1.25}, "mean_basin_volumes_Å3": {"Ba": 28.5, "Au": 26.7, "Sn": 23.0, "Si": 10.6}}, "structure": {"cell": {"a": 6.793, "c": 18.834}, "sites": [["Ba", "6c", 0, 0, 0.283], ["Au", "18h", 0.1446, 0.8554, 0.114], ["Sn", "3a", 0, 0, 0], ["Si", "3b", 0, 0, 0.5]], "relaxed_in": "r²SCAN", "starting_structure": "a calculated one from the Alexandria database"}, "ground_state": {"method": "r²SCAN", "program": "our DFT code", "energy_above_hull_meV_per_atom": 60, "magnetic_order": "none"}, "run_times": {"this_property": ["Our DFT code, r²SCAN single point with Bader charges (10 atoms, 432 k-points): 49 s on 4 vCPUs (AMD EPYC)."]}}